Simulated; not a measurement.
{"formula": "Na2Tl3Br5", "space_group": "C2/m", "property": "electric field gradients and quadrupole couplings", "method": {"name": "r²SCAN+rVV10", "program": "dft", "known_error": "In our tests on 74 crystals, 83 quadrupole couplings of various elements lay typically 10% from the measured ones, and within 25% four times in five, though small ones can be far off."}, "notes": ["The gradients are for atoms at rest. Vzz is the tensor's principal value of largest size. A coupling is the size of eQVzz/h, for the isotope's tabulated quadrupole moment Q (Stone, IAEA, INDC(NDS)-0833, 2021). A site's number counts its element's sites in the structure's order.", "Spin–orbit coupling is left out, which can move the gradients at and beside Tl. In our tests it moved some heavy elements' by next to nothing, and Bi's in Bi₂Se₃ by over half.", "We haven't compared a gradient at Tl1 and Tl2 with measurement, so the known error doesn't cover it.", "The remaining notes are on the crystal's structure and ground state.", "Without spin–orbit coupling, the gap in r²SCAN+rVV10 of a halide of Tl or Pb is typically about 10% too narrow.", "With spin–orbit coupling a gap in r²SCAN+rVV10 is usually too narrow, so it needn't be nearer the real one than the gap without."], "caution": "Some of these results are doubtful; see the notes after them.", "structure": {"cell": {"a": 14.566, "b": 4.418, "c": 11.374, "beta": 120.82}, "sites": [["Na", "4i", 0.4001, 0, 0.5876], ["Tl", "2a", 0, 0, 0], ["Tl", "4i", 0.214, 0, 0.7976], ["Br", "2c", 0, 0, 0.5], ["Br", "4i", 0.1933, 0, 0.3294], ["Br", "4i", 0.4136, 0, 0.133]], "relaxed_in": "r²SCAN+rVV10", "starting_structure": "a calculated one from the Alexandria database"}, "values": {"sites": {"Na": {"Vzz_1e21_V_per_m2": -0.27, "asymmetry": 0.76, "isotope": "23Na", "quadrupole_coupling_size_MHz": 0.673, "highest_NQR_line_MHz": 0.368}, "Tl1": {"Vzz_1e21_V_per_m2": -6.65, "asymmetry": 0.93}, "Tl2": {"Vzz_1e21_V_per_m2": -2.54, "asymmetry": 0.39}, "Br1": {"Vzz_1e21_V_per_m2": 4.84, "asymmetry": 0.87, "Vzz_axis": "towards a neighbouring Tl", "isotope": "79Br", "quadrupole_coupling_size_MHz": 36.1, "highest_NQR_line_MHz": 20.2}, "Br2": {"Vzz_1e21_V_per_m2": 1.66, "asymmetry": 0.15, "Vzz_axis": "along c", "isotope": "79Br", "quadrupole_coupling_size_MHz": 12.4, "highest_NQR_line_MHz": 6.2}, "Br3": {"Vzz_1e21_V_per_m2": 3.32, "asymmetry": 0.86, "Vzz_axis": "at 76° to its shortest bond (to Na)", "isotope": "79Br", "quadrupole_coupling_size_MHz": 24.7, "highest_NQR_line_MHz": 13.8}}}, "ground_state": {"method": "r²SCAN+rVV10", "program": "dft", "energy_above_hull_meV_per_atom": 33, "magnetic_order": "none"}, "notes_on_the_results": {"notes": ["By Löwdin's projections, Br1's p orbital along the axis of Vzz holds 1.77 electrons, and the two across it 1.91 each on average; Br2's p orbital along the axis of Vzz holds 1.83 electrons, and the two across it 1.86 each on average; Br3's p orbital along the axis of Vzz holds 1.77 electrons, and the two across it 1.82 each on average. These counts move charge from anions to cations, so they compare only between sites with like neighbours, and to about 0.03 electron. In our tests an imbalance of under 0.2 electron followed the gradient poorly.", "Where the asymmetry is near 1, Vzz's sign and axis say little."]}, "run_times": {"this_property": ["r²SCAN+rVV10 single point with electric field gradients (10 atoms, 120 k-points): 29 s on 4 vCPUs (Intel Xeon).", "r²SCAN+rVV10 single point (10 atoms, 120 k-points): 36 s on 4 vCPUs (Intel Xeon).", "Together these used 4.3 vCPU-minutes."]}}